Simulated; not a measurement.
{"material": "amorphous Ti₁O₁.₇₁N₀.₁₉ on GaN", "family": "amorphous insulators on GaN and silicon carbide", "design": {"channel": "GaN", "host": "Ti", "guest": null, "share": 0.3, "nitrogen": 0.1}, "what": "one periodic stack of amorphous Ti₁O₁.₇₁N₀.₁₉ and GaN(0001), with two interfaces", "formula": "Ga120Ti38H18N128O73", "method": "Quenched from the melt with the learned potential PET-MAD, and partly relaxed in r²SCAN with the channel's inner planes held. The barriers use this stack's line-up, HSE06 edges for the channel, and dielectric-dependent PBE0 edges for the vibrating glass. The channel is two mirrored halves, whose backs are capped with hydrogen and face each other across a gap.", "check_against_measurements": {"summary": "Barriers for holes were compared with 18 photoemission values from three groups, mostly of simple oxides on GaN. A change of insulator within one group's values was 0.63 eV off, against 1.03 eV for predicting no change, but among the metal oxides alone it was hardly better than predicting no change. Barriers for electrons failed the same check (1.6 eV off, no better than no change), and oxynitrides, the interface's own dipole and the other properties are unchecked.", "properties": {"barrier for holes": {"bar": "missed, with an error in a change of 0.63 eV, where 0.5 was allowed and predicting no change gives 1.03", "least_change_taken_as_resolved": "0.65 eV"}}, "failed": {"barrier for electrons": "an error in a change of 1.63 eV, against a bar of 0.50 and 1.60 for predicting no change"}}, "known_limit": "Against 12 measured cases on GaN and SiC, ten of this method's conduction edges were within about 0.8 eV, as often high as low. MgO's was about 3 eV too low, and that of an oxide of Al and Ti 1.5 eV too high. So a change in the barrier for electrons between insulators was no better than predicting none.", "caveats": ["By our own rule, a cell is partly crystallised if its cations' strongest Bragg peak is over half a perfect crystal's. Glassy ones have 0.15 to 0.4 of it, and some lie between.", "The hybrid's gaps of these glasses can miss those of real films by about 2 eV either way. Silica's is 9.9 eV against a measured 8.9 (Afanas'ev and Stesmans, 2000), and MgO's barriers on GaN are 2.3 eV for holes and 0.1 for electrons, against a measured 1.2 and 2.8 (Supardan and colleagues, 2019)."], "against_photoemission": "This very pair wasn't compared. In the check's TiO₂ on GaN, the insulator's conduction edge over the channel's valence edge is 0.53 eV above one group's measured value, and the barrier for holes is 0.34 eV above one group's measured value. Nitrogen moves the valence edge, and this design may miss by another amount.", "quench_ps": 13.8, "partly_crystallised": false, "strongest_bragg_peak_of_the_cations": 0.278, "barriers_ev": {"electrons": 0.333, "holes": 0.425}, "r2scan_gap_at_one_k_point_ev": 2.013, "largest_force_left_ev_angstrom": 0.479, "structure_from_learned_potential": {"lattice_angstrom": [[9.567, 5.524, 0.0], [-9.567, 5.524, 0.0], [0.0, 0.0, 46.274]], "sites_fractional": [["Ga", 0.0023, 0.4991, 0.6081], ["Ga", 0.1707, 0.8385, 0.6071], ["Ga", 0.002, 0.0024, 0.6052], ["Ga", 0.1697, 0.3346, 0.6054], ["Ga", 0.3344, 0.6677, 0.6052], ["Ga", 0.3356, 0.1686, 0.6036], ["Ga", 0.5007, 0.5021, 0.6046], ["Ga", 0.6702, 0.8362, 0.6095], ["Ga", 0.5017, 0.9989, 0.6082], ["Ga", 0.6674, 0.336, 0.6055], ["Ga", 0.8372, 0.6696, 0.6062], ["Ga", 0.8352, 0.1687, 0.6036], ["N", 0.1662, 0.6692, 0.5936], ["N", 0.3371, 0.9999, 0.5921], ["N", 0.1676, 0.1676, 0.5915], ["N", 0.3343, 0.5013, 0.5912], ["N", 0.504, 0.8342, 0.5934], ["N", 0.5016, 0.3368, 0.5915], ["N", 0.6703, 0.67, 0.5931], ["N", 0.8333, 0.9985, 0.5919], ["N", 0.6652, 0.1671, 0.5928], ["N", 0.8378, 0.5026, 0.5931], ["N", 0.0037, 0.836, 0.5926], ["N", 0.0038, 0.3363, 0.5921], ["Ga", 0.1661, 0.6669, 0.5508], ["Ga", 0.3339, 0.9991, 0.5502], ["Ga", 0.1664, 0.1668, 0.5497], ["Ga", 0.3334, 0.5, 0.5496], ["Ga", 0.5014, 0.8339, 0.5509], ["Ga", 0.5003, 0.3341, 0.5496], ["Ga", 0.6675, 0.6681, 0.5506], ["Ga", 0.8327, 0.9987, 0.5501], ["Ga", 0.6654, 0.1661, 0.5504], ["Ga", 0.8345, 0.5006, 0.5506], ["Ga", 0.0009, 0.8338, 0.5503], ["Ga", 0.001, 0.3344, 0.5501], ["N", 0.0, 0.5, 0.5364], ["N", 0.1667, 0.8333, 0.5364], ["N", 0.0, 0.0, 0.5364], ["N", 0.1667, 0.3333, 0.5364], ["N", 0.3333, 0.6667, 0.5364], ["N", 0.3333, 0.1667, 0.5364], ["N", 0.5, 0.5, 0.5364], ["N", 0.6667, 0.8333, 0.5364], ["N", 0.5, 0.0, 0.5364], ["N", 0.6667, 0.3333, 0.5364], ["N", 0.8333, 0.6667, 0.5364], ["N", 0.8333, 0.1667, 0.5364], ["Ga", 0.0, 0.5, 0.4941], ["Ga", 0.1667, 0.8333, 0.4941], ["Ga", 0.0, 0.0, 0.4941], ["Ga", 0.1667, 0.3333, 0.4941], ["Ga", 0.3333, 0.6667, 0.4941], ["Ga", 0.3333, 0.1667, 0.4941], ["Ga", 0.5, 0.5, 0.4941], ["Ga", 0.6667, 0.8333, 0.4941], ["Ga", 0.5, 0.0, 0.4941], ["Ga", 0.6667, 0.3333, 0.4941], ["Ga", 0.8333, 0.6667, 0.4941], ["Ga", 0.8333, 0.1667, 0.4941], ["N", 0.1667, 0.6667, 0.4802], ["N", 0.3333, 1.0, 0.4802], ["N", 0.1667, 0.1667, 0.4802], ["N", 0.3333, 0.5, 0.4802], ["N", 0.5, 0.8333, 0.4802], ["N", 0.5, 0.3333, 0.4802], ["N", 0.6667, 0.6667, 0.4802], ["N", 0.8333, 1.0, 0.4802], ["N", 0.6667, 0.1667, 0.4802], ["N", 0.8333, 0.5, 0.4802], ["N", 0.0, 0.8333, 0.4802], ["N", 1.0, 0.3333, 0.4802], ["Ga", 0.1667, 0.6667, 0.438], ["Ga", 0.3333, 1.0, 0.438], ["Ga", 0.1667, 0.1667, 0.438], ["Ga", 0.3333, 0.5, 0.438], ["Ga", 0.5, 0.8333, 0.438], ["Ga", 0.5, 0.3333, 0.438], ["Ga", 0.6667, 0.6667, 0.438], ["Ga", 0.8333, 1.0, 0.438], ["Ga", 0.6667, 0.1667, 0.438], ["Ga", 0.8333, 0.5, 0.438], ["Ga", 0.0, 0.8333, 0.438], ["Ga", 1.0, 0.3333, 0.438], ["N", 0.0, 0.5, 0.4241], ["N", 0.1667, 0.8333, 0.4241], ["N", 0.0, 0.0, 0.4241], ["N", 0.1667, 0.3333, 0.4241], ["N", 0.3333, 0.6667, 0.4241], ["N", 0.3333, 0.1667, 0.4241], ["N", 0.5, 0.5, 0.4241], ["N", 0.6667, 0.8333, 0.4241], ["N", 0.5, 0.0, 0.4241], ["N", 0.6667, 0.3333, 0.4241], ["N", 0.8333, 0.6667, 0.4241], ["N", 0.8333, 0.1667, 0.4241], ["Ga", 0.0, 0.5, 0.3818], ["Ga", 0.1667, 0.8333, 0.3818], ["Ga", 0.0, 0.0, 0.3818], ["Ga", 0.1667, 0.3333, 0.3818], ["Ga", 0.3333, 0.6667, 0.3818], ["Ga", 0.3333, 0.1667, 0.3818], ["Ga", 0.5, 0.5, 0.3818], ["Ga", 0.6667, 0.8333, 0.3818], ["Ga", 0.5, 0.0, 0.3818], ["Ga", 0.6667, 0.3333, 0.3818], ["Ga", 0.8333, 0.6667, 0.3818], ["Ga", 0.8333, 0.1667, 0.3818], ["N", 0.1667, 0.6667, 0.368], ["N", 0.3333, 1.0, 0.368], ["N", 0.1667, 0.1667, 0.368], ["N", 0.3333, 0.5, 0.368], ["N", 0.5, 0.8333, 0.368], ["N", 0.5, 0.3333, 0.368], ["N", 0.6667, 0.6667, 0.368], ["N", 0.8333, 1.0, 0.368], ["N", 0.6667, 0.1667, 0.368], ["N", 0.8333, 0.5, 0.368], ["N", 0.0, 0.8333, 0.368], ["N", 1.0, 0.3333, 0.368], ["H", 0.3333, 1.0, 0.346], ["H", 0.1667, 0.1667, 0.346], ["H", 0.3333, 0.5, 0.346], ["H", 0.5, 0.8333, 0.346], ["H", 0.6667, 0.6667, 0.346], ["H", 0.6667, 0.1667, 0.346], ["H", 0.8333, 0.5, 0.346], ["H", 0.0, 0.8333, 0.346], ["H", 1.0, 0.3333, 0.346], ["Ga", 0.9981, 0.5052, 0.0006], ["Ga", 0.1635, 0.8384, 0.0009], ["Ga", 0.9976, 0.0024, 0.9981], ["Ga", 0.1626, 0.3334, 0.0003], ["Ga", 0.3276, 0.6672, 0.0004], ["Ga", 0.3379, 0.169, 0.0002], ["Ga", 0.4993, 0.5, 0.0011], ["Ga", 0.6607, 0.8318, 0.0006], ["Ga", 0.4966, 0.9986, 0.0013], ["Ga", 0.6691, 0.3364, 0.9999], ["Ga", 0.8301, 0.6705, 0.0004], ["Ga", 0.8314, 0.1706, 0.9987], ["N", 0.1646, 0.6721, 0.0143], ["N", 0.3312, 0.0012, 0.0148], ["N", 0.1672, 0.1664, 0.0127], ["N", 0.3306, 0.5003, 0.013], ["N", 0.4955, 0.8317, 0.0148], ["N", 0.5014, 0.3349, 0.0145], ["N", 0.6635, 0.6677, 0.0147], ["N", 0.8304, 0.001, 0.0126], ["N", 0.6641, 0.1667, 0.0136], ["N", 0.8321, 0.5048, 0.0146], ["N", 0.9969, 0.8376, 0.0138], ["N", 0.9979, 0.3375, 0.0139], ["Ga", 0.1665, 0.6675, 0.0563], ["Ga", 0.3332, 0.0002, 0.0565], ["Ga", 0.1667, 0.166, 0.0555], ["Ga", 0.333, 0.5, 0.0559], ["Ga", 0.4995, 0.833, 0.0565], ["Ga", 0.5006, 0.3333, 0.0563], ["Ga", 0.6665, 0.6668, 0.0565], ["Ga", 0.8332, 0.0003, 0.0554], ["Ga", 0.6668, 0.1669, 0.0558], ["Ga", 0.8332, 0.5006, 0.0563], ["Ga", 0.9996, 0.8341, 0.056], ["Ga", 0.9995, 0.3339, 0.056], ["N", 0.0, 0.5, 0.07], ["N", 0.1667, 0.8333, 0.07], ["N", 0.0, 0.0, 0.07], ["N", 0.1667, 0.3333, 0.07], ["N", 0.3333, 0.6667, 0.07], ["N", 0.3333, 0.1667, 0.07], ["N", 0.5, 0.5, 0.07], ["N", 0.6667, 0.8333, 0.07], ["N", 0.5, 0.0, 0.07], ["N", 0.6667, 0.3333, 0.07], ["N", 0.8333, 0.6667, 0.07], ["N", 0.8333, 0.1667, 0.07], ["Ga", 0.0, 0.5, 0.1123], ["Ga", 0.1667, 0.8333, 0.1123], ["Ga", 0.0, 0.0, 0.1123], ["Ga", 0.1667, 0.3333, 0.1123], ["Ga", 0.3333, 0.6667, 0.1123], ["Ga", 0.3333, 0.1667, 0.1123], ["Ga", 0.5, 0.5, 0.1123], ["Ga", 0.6667, 0.8333, 0.1123], ["Ga", 0.5, 0.0, 0.1123], ["Ga", 0.6667, 0.3333, 0.1123], ["Ga", 0.8333, 0.6667, 0.1123], ["Ga", 0.8333, 0.1667, 0.1123], ["N", 0.1667, 0.6667, 0.1261], ["N", 0.3333, 1.0, 0.1261], ["N", 0.1667, 0.1667, 0.1261], ["N", 0.3333, 0.5, 0.1261], ["N", 0.5, 0.8333, 0.1261], ["N", 0.5, 0.3333, 0.1261], ["N", 0.6667, 0.6667, 0.1261], ["N", 0.8333, 1.0, 0.1261], ["N", 0.6667, 0.1667, 0.1261], ["N", 0.8333, 0.5, 0.1261], ["N", 0.0, 0.8333, 0.1261], ["N", 1.0, 0.3333, 0.1261], ["Ga", 0.1667, 0.6667, 0.1684], ["Ga", 0.3333, 1.0, 0.1684], ["Ga", 0.1667, 0.1667, 0.1684], ["Ga", 0.3333, 0.5, 0.1684], ["Ga", 0.5, 0.8333, 0.1684], ["Ga", 0.5, 0.3333, 0.1684], ["Ga", 0.6667, 0.6667, 0.1684], ["Ga", 0.8333, 1.0, 0.1684], ["Ga", 0.6667, 0.1667, 0.1684], ["Ga", 0.8333, 0.5, 0.1684], ["Ga", 0.0, 0.8333, 0.1684], ["Ga", 1.0, 0.3333, 0.1684], ["N", 0.0, 0.5, 0.1822], ["N", 0.1667, 0.8333, 0.1822], ["N", 0.0, 0.0, 0.1822], ["N", 0.1667, 0.3333, 0.1822], ["N", 0.3333, 0.6667, 0.1822], ["N", 0.3333, 0.1667, 0.1822], ["N", 0.5, 0.5, 0.1822], ["N", 0.6667, 0.8333, 0.1822], ["N", 0.5, 0.0, 0.1822], ["N", 0.6667, 0.3333, 0.1822], ["N", 0.8333, 0.6667, 0.1822], ["N", 0.8333, 0.1667, 0.1822], ["Ga", 0.0, 0.5, 0.2245], ["Ga", 0.1667, 0.8333, 0.2245], ["Ga", 0.0, 0.0, 0.2245], ["Ga", 0.1667, 0.3333, 0.2245], ["Ga", 0.3333, 0.6667, 0.2245], ["Ga", 0.3333, 0.1667, 0.2245], ["Ga", 0.5, 0.5, 0.2245], ["Ga", 0.6667, 0.8333, 0.2245], ["Ga", 0.5, 0.0, 0.2245], ["Ga", 0.6667, 0.3333, 0.2245], ["Ga", 0.8333, 0.6667, 0.2245], ["Ga", 0.8333, 0.1667, 0.2245], ["N", 0.1667, 0.6667, 0.2383], ["N", 0.3333, 1.0, 0.2383], ["N", 0.1667, 0.1667, 0.2383], ["N", 0.3333, 0.5, 0.2383], ["N", 0.5, 0.8333, 0.2383], ["N", 0.5, 0.3333, 0.2383], ["N", 0.6667, 0.6667, 0.2383], ["N", 0.8333, 1.0, 0.2383], ["N", 0.6667, 0.1667, 0.2383], ["N", 0.8333, 0.5, 0.2383], ["N", 0.0, 0.8333, 0.2383], ["N", 1.0, 0.3333, 0.2383], ["H", 0.3333, 1.0, 0.2604], ["H", 0.1667, 0.1667, 0.2604], ["H", 0.3333, 0.5, 0.2604], ["H", 0.5, 0.8333, 0.2604], ["H", 0.6667, 0.6667, 0.2604], ["H", 0.6667, 0.1667, 0.2604], ["H", 0.8333, 0.5, 0.2604], ["H", 0.0, 0.8333, 0.2604], ["H", 1.0, 0.3333, 0.2604], ["O", 0.6215, 0.8067, 0.8], ["Ti", 0.839, 0.5459, 0.8493], ["O", 0.5221, 0.8626, 0.7259], ["Ti", 0.2138, 0.1559, 0.8893], ["O", 0.9671, 0.5084, 0.8627], ["O", 0.2011, 0.3374, 0.645], ["O", 0.4779, 0.2116, 0.6915], ["O", 0.0353, 0.8945, 0.7632], ["O", 0.8444, 0.6122, 0.7479], ["O", 0.8654, 0.576, 0.8113], ["O", 0.452, 0.3507, 0.7425], ["O", 0.6663, 0.5145, 0.9188], ["O", 0.019, 0.3028, 0.8501], ["O", 0.3005, 0.6654, 0.9604], ["Ti", 0.7614, 0.4957, 0.7791], ["O", 0.1324, 0.3026, 0.9612], ["O", 0.3371, 0.0607, 0.7445], ["Ti", 0.0061, 0.4838, 0.6858], ["N", 0.6865, 0.8462, 0.6515], ["Ti", 0.6832, 0.0365, 0.8843], ["O", 0.7878, 0.7989, 0.9136], ["O", 0.7521, 0.8254, 0.7469], ["O", 0.9028, 0.9567, 0.8365], ["O", 0.8508, 0.7076, 0.8638], ["O", 0.1263, 0.2472, 0.9063], ["Ti", 0.3462, 0.209, 0.7192], ["Ti", 0.8197, 0.1973, 0.7161], ["O", 0.6664, 0.5362, 0.69], ["N", 0.1449, 0.5067, 0.9089], ["Ti", 0.3404, 0.0303, 0.6667], ["O", 0.7075, 0.0298, 0.6917], ["O", 0.0036, 0.4799, 0.6477], ["Ti", 0.9993, 0.7837, 0.6711], ["O", 0.3881, 0.1719, 0.9609], ["O", 0.3771, 0.2032, 0.8602], ["O", 0.6118, 0.5088, 0.784], ["Ti", 0.6316, 0.6593, 0.6684], ["O", 0.6074, 0.7887, 0.9618], ["O", 0.3024, 0.0972, 0.8007], ["Ti", 0.7457, 0.2311, 0.9317], ["O", 0.3098, 0.818, 0.9204], ["O", 0.4983, 0.5278, 0.6449], ["O", 0.4631, 0.9616, 0.9622], ["O", 0.5824, 0.0924, 0.8618], ["O", 0.3236, 0.4641, 0.8702], ["O", 0.6576, 0.3556, 0.6442], ["Ti", 0.3222, 0.9849, 0.9399], ["Ti", 0.7262, 0.9273, 0.8259], ["Ti", 0.9911, 0.3811, 0.8834], ["O", 0.6415, 0.1656, 0.7316], ["O", 0.1699, 0.8646, 0.648], ["Ti", 0.6517, 0.3676, 0.6814], ["O", 0.2049, 0.0481, 0.6899], ["O", 0.6966, 0.8912, 0.867], ["O", 0.1725, 0.1675, 0.7395], ["O", 0.514, 0.486, 0.9612], ["O", 0.9888, 0.01, 0.9564], ["O", 0.989, 0.3619, 0.7226], ["Ti", 0.8479, 0.0346, 0.6645], ["O", 0.2448, 0.4166, 0.7527], ["Ti", 0.4307, 0.4602, 0.7704], ["N", 0.8055, 0.1078, 0.8126], ["Ti", 0.4672, 0.8045, 0.9381], ["Ti", 0.6412, 0.6575, 0.9359], ["O", 0.3316, 0.1559, 0.6429], ["Ti", 0.2883, 0.218, 0.8238], ["O", 0.4744, 0.9766, 0.6481], ["O", 0.5958, 0.9674, 0.9176], ["N", 0.8449, 0.187, 0.8996], ["O", 0.2874, 0.3257, 0.6954], ["O", 0.0031, 0.551, 0.9618], ["O", 0.0195, 0.6535, 0.6911], ["Ti", 0.3016, 0.4591, 0.9049], ["Ti", 0.5914, 0.8135, 0.7599], ["N", 0.6997, 0.3581, 0.9593], ["Ti", 0.1787, 0.0642, 0.7697], ["Ti", 0.5118, 0.3376, 0.9378], ["Ti", 0.7238, 0.1467, 0.7787], ["O", 0.8377, 0.135, 0.7514], ["O", 0.1141, 0.1619, 0.7983], ["Ti", 0.998, 0.1596, 0.8273], ["O", 0.1416, 0.1542, 0.8524], ["N", 0.8426, 0.1831, 0.958], ["Ti", 0.9971, 0.1754, 0.9394], ["O", 0.8061, 0.3499, 0.6924], ["O", 0.4722, 0.6357, 0.7591], ["O", 0.0049, 0.0197, 0.6457], ["O", 0.3792, 0.3243, 0.9121], ["O", 0.3639, 0.3838, 0.8062], ["N", 0.9967, 0.1601, 0.6919], ["O", 0.0233, 0.9717, 0.8957], ["Ti", 0.477, 0.0107, 0.7361], ["O", 0.5497, 0.9806, 0.7726], ["O", 0.1889, 0.4947, 0.6933], ["Ti", 0.1439, 0.1685, 0.6711], ["Ti", 0.32, 0.5113, 0.6667], ["Ti", 0.83, 0.5232, 0.9395], ["Ti", 0.149, 0.6414, 0.9324], ["Ti", 0.1485, 0.3338, 0.7225], ["O", 0.3172, 0.6383, 0.6445], ["Ti", 0.5307, 0.8785, 0.6839], ["O", 0.9184, 0.8333, 0.6997], ["O", 0.2693, 0.0426, 0.909], ["O", 0.4934, 0.6758, 0.6877], ["Ti", 0.8651, 0.866, 0.8748], ["O", 0.5639, 0.2165, 0.913], ["O", 0.7351, 0.3147, 0.7815], ["Ti", 0.8885, 0.7879, 0.7387], ["O", 0.0066, 0.7037, 0.9202], ["O", 0.851, 0.6967, 0.6466], ["N", 0.8249, 0.6953, 0.9595], ["O", 0.4747, 0.6495, 0.9183], ["Ti", 0.9626, 0.8333, 0.9345], ["O", 0.6726, 0.3892, 0.8576], ["O", 0.8586, 0.4103, 0.9136], ["Ti", 0.5442, 0.2269, 0.8729], ["O", 0.8405, 0.1587, 0.6427], ["O", 0.4021, 0.9408, 0.6974], ["O", 0.1598, 0.8842, 0.9608]]}, "structure_after_r2scan": {"lattice_angstrom": [[9.567, 5.524, 0.0], [-9.567, 5.524, 0.0], [0.0, 0.0, 46.274]], "sites_fractional": [["Ga", 0.0023, 0.495, 0.608], ["Ga", 0.1709, 0.8361, 0.6076], ["Ga", 0.0026, 0.0004, 0.6053], ["Ga", 0.1706, 0.332, 0.6055], ["Ga", 0.3363, 0.6654, 0.6065], ["Ga", 0.3331, 0.1648, 0.6049], ["Ga", 0.5017, 0.498, 0.6043], ["Ga", 0.6696, 0.8314, 0.6106], ["Ga", 0.5012, 0.0017, 0.6042], ["Ga", 0.6685, 0.3323, 0.6055], ["Ga", 0.8375, 0.6665, 0.6058], ["Ga", 0.8344, 0.1634, 0.6048], ["N", 0.1681, 0.6663, 0.5942], ["N", 0.3321, 0.998, 0.5911], ["N", 0.1674, 0.1656, 0.5914], ["N", 0.3357, 0.4998, 0.5915], ["N", 0.5045, 0.8331, 0.5937], ["N", 0.5009, 0.3313, 0.592], ["N", 0.6703, 0.6671, 0.593], ["N", 0.8327, 0.9941, 0.5923], ["N", 0.6698, 0.1675, 0.5917], ["N", 0.8382, 0.4997, 0.593], ["N", 0.0039, 0.8335, 0.5928], ["N", 0.003, 0.3313, 0.5925], ["Ga", 0.1668, 0.6669, 0.5512], ["Ga", 0.3325, 0.9993, 0.5497], ["Ga", 0.1665, 0.1666, 0.5498], ["Ga", 0.3333, 0.5, 0.5499], ["Ga", 0.5015, 0.8331, 0.551], ["Ga", 0.5, 0.3329, 0.5499], ["Ga", 0.6676, 0.668, 0.5507], ["Ga", 0.8325, 0.9982, 0.5505], ["Ga", 0.6671, 0.167, 0.5499], ["Ga", 0.8345, 0.5002, 0.5506], ["Ga", 0.001, 0.8337, 0.5505], ["Ga", 0.0006, 0.3334, 0.5504], ["N", 0.0, 0.5, 0.5364], ["N", 0.1667, 0.8333, 0.5364], ["N", 0.0, 0.0, 0.5364], ["N", 0.1667, 0.3333, 0.5364], ["N", 0.3333, 0.6667, 0.5364], ["N", 0.3333, 0.1667, 0.5364], ["N", 0.5, 0.5, 0.5364], ["N", 0.6667, 0.8333, 0.5364], ["N", 0.5, 0.0, 0.5364], ["N", 0.6667, 0.3333, 0.5364], ["N", 0.8333, 0.6667, 0.5364], ["N", 0.8333, 0.1667, 0.5364], ["Ga", 0.0, 0.5, 0.4941], ["Ga", 0.1667, 0.8333, 0.4941], ["Ga", 0.0, 0.0, 0.4941], ["Ga", 0.1667, 0.3333, 0.4941], ["Ga", 0.3333, 0.6667, 0.4941], ["Ga", 0.3333, 0.1667, 0.4941], ["Ga", 0.5, 0.5, 0.4941], ["Ga", 0.6667, 0.8333, 0.4941], ["Ga", 0.5, 0.0, 0.4941], ["Ga", 0.6667, 0.3333, 0.4941], ["Ga", 0.8333, 0.6667, 0.4941], ["Ga", 0.8333, 0.1667, 0.4941], ["N", 0.1667, 0.6667, 0.4802], ["N", 0.3333, 1.0, 0.4802], ["N", 0.1667, 0.1667, 0.4802], ["N", 0.3333, 0.5, 0.4802], ["N", 0.5, 0.8333, 0.4802], ["N", 0.5, 0.3333, 0.4802], ["N", 0.6667, 0.6667, 0.4802], ["N", 0.8333, 1.0, 0.4802], ["N", 0.6667, 0.1667, 0.4802], ["N", 0.8333, 0.5, 0.4802], ["N", 0.0, 0.8333, 0.4802], ["N", 1.0, 0.3333, 0.4802], ["Ga", 0.1667, 0.6667, 0.438], ["Ga", 0.3333, 1.0, 0.438], ["Ga", 0.1667, 0.1667, 0.438], ["Ga", 0.3333, 0.5, 0.438], ["Ga", 0.5, 0.8333, 0.438], ["Ga", 0.5, 0.3333, 0.438], ["Ga", 0.6667, 0.6667, 0.438], ["Ga", 0.8333, 1.0, 0.438], ["Ga", 0.6667, 0.1667, 0.438], ["Ga", 0.8333, 0.5, 0.438], ["Ga", 0.0, 0.8333, 0.438], ["Ga", 1.0, 0.3333, 0.438], ["N", 0.0, 0.5, 0.4241], ["N", 0.1667, 0.8333, 0.4241], ["N", 0.0, 0.0, 0.4241], ["N", 0.1667, 0.3333, 0.4241], ["N", 0.3333, 0.6667, 0.4241], ["N", 0.3333, 0.1667, 0.4241], ["N", 0.5, 0.5, 0.4241], ["N", 0.6667, 0.8333, 0.4241], ["N", 0.5, 0.0, 0.4241], ["N", 0.6667, 0.3333, 0.4241], ["N", 0.8333, 0.6667, 0.4241], ["N", 0.8333, 0.1667, 0.4241], ["Ga", 0.0, 0.5, 0.3818], ["Ga", 0.1667, 0.8333, 0.3818], ["Ga", 0.0, 0.0, 0.3818], ["Ga", 0.1667, 0.3333, 0.3818], ["Ga", 0.3333, 0.6667, 0.3818], ["Ga", 0.3333, 0.1667, 0.3818], ["Ga", 0.5, 0.5, 0.3818], ["Ga", 0.6667, 0.8333, 0.3818], ["Ga", 0.5, 0.0, 0.3818], ["Ga", 0.6667, 0.3333, 0.3818], ["Ga", 0.8333, 0.6667, 0.3818], ["Ga", 0.8333, 0.1667, 0.3818], ["N", 0.1667, 0.6667, 0.368], ["N", 0.3333, 1.0, 0.368], ["N", 0.1667, 0.1667, 0.368], ["N", 0.3333, 0.5, 0.368], ["N", 0.5, 0.8333, 0.368], ["N", 0.5, 0.3333, 0.368], ["N", 0.6667, 0.6667, 0.368], ["N", 0.8333, 1.0, 0.368], ["N", 0.6667, 0.1667, 0.368], ["N", 0.8333, 0.5, 0.368], ["N", 0.0, 0.8333, 0.368], ["N", 1.0, 0.3333, 0.368], ["H", 0.3333, 1.0, 0.346], ["H", 0.1667, 0.1667, 0.346], ["H", 0.3333, 0.5, 0.346], ["H", 0.5, 0.8333, 0.346], ["H", 0.6667, 0.6667, 0.346], ["H", 0.6667, 0.1667, 0.346], ["H", 0.8333, 0.5, 0.346], ["H", 0.0, 0.8333, 0.346], ["H", 1.0, 0.3333, 0.346], ["Ga", 0.9985, 0.505, 0.0007], ["Ga", 0.1642, 0.8374, 0.001], ["Ga", 0.9988, 0.0012, 0.9989], ["Ga", 0.1638, 0.3329, 0.0013], ["Ga", 0.3284, 0.667, 0.0005], ["Ga", 0.3378, 0.1682, 0.0002], ["Ga", 0.4991, 0.4986, 0.0008], ["Ga", 0.6608, 0.8309, 0.0004], ["Ga", 0.4971, 0.9982, 0.001], ["Ga", 0.6681, 0.3347, 0.9998], ["Ga", 0.8302, 0.6696, 0.0004], ["Ga", 0.8324, 0.1697, 0.9977], ["N", 0.1651, 0.6712, 0.0144], ["N", 0.3321, 0.0007, 0.0146], ["N", 0.1678, 0.1655, 0.0133], ["N", 0.3318, 0.5006, 0.0133], ["N", 0.4961, 0.8316, 0.0146], ["N", 0.5011, 0.3339, 0.0145], ["N", 0.6632, 0.6666, 0.0146], ["N", 0.831, 0.0004, 0.0124], ["N", 0.6657, 0.1658, 0.0134], ["N", 0.832, 0.5035, 0.0145], ["N", 0.9977, 0.8363, 0.0139], ["N", 0.9977, 0.3365, 0.0138], ["Ga", 0.1664, 0.6674, 0.0563], ["Ga", 0.3333, 0.0002, 0.0564], ["Ga", 0.1669, 0.1658, 0.0558], ["Ga", 0.3334, 0.5003, 0.056], ["Ga", 0.4996, 0.8331, 0.0563], ["Ga", 0.5005, 0.3333, 0.0562], ["Ga", 0.6664, 0.6667, 0.0563], ["Ga", 0.8331, 0.0003, 0.0553], ["Ga", 0.667, 0.1667, 0.0556], ["Ga", 0.833, 0.5005, 0.0562], ["Ga", 0.9995, 0.8338, 0.0561], ["Ga", 0.999, 0.3336, 0.0559], ["N", 0.0, 0.5, 0.07], ["N", 0.1667, 0.8333, 0.07], ["N", 0.0, 0.0, 0.07], ["N", 0.1667, 0.3333, 0.07], ["N", 0.3333, 0.6667, 0.07], ["N", 0.3333, 0.1667, 0.07], ["N", 0.5, 0.5, 0.07], ["N", 0.6667, 0.8333, 0.07], ["N", 0.5, 0.0, 0.07], ["N", 0.6667, 0.3333, 0.07], ["N", 0.8333, 0.6667, 0.07], ["N", 0.8333, 0.1667, 0.07], ["Ga", 0.0, 0.5, 0.1123], ["Ga", 0.1667, 0.8333, 0.1123], ["Ga", 0.0, 0.0, 0.1123], ["Ga", 0.1667, 0.3333, 0.1123], ["Ga", 0.3333, 0.6667, 0.1123], ["Ga", 0.3333, 0.1667, 0.1123], ["Ga", 0.5, 0.5, 0.1123], ["Ga", 0.6667, 0.8333, 0.1123], ["Ga", 0.5, 0.0, 0.1123], ["Ga", 0.6667, 0.3333, 0.1123], ["Ga", 0.8333, 0.6667, 0.1123], ["Ga", 0.8333, 0.1667, 0.1123], ["N", 0.1667, 0.6667, 0.1261], ["N", 0.3333, 1.0, 0.1261], ["N", 0.1667, 0.1667, 0.1261], ["N", 0.3333, 0.5, 0.1261], ["N", 0.5, 0.8333, 0.1261], ["N", 0.5, 0.3333, 0.1261], ["N", 0.6667, 0.6667, 0.1261], ["N", 0.8333, 1.0, 0.1261], ["N", 0.6667, 0.1667, 0.1261], ["N", 0.8333, 0.5, 0.1261], ["N", 0.0, 0.8333, 0.1261], ["N", 1.0, 0.3333, 0.1261], ["Ga", 0.1667, 0.6667, 0.1684], ["Ga", 0.3333, 1.0, 0.1684], ["Ga", 0.1667, 0.1667, 0.1684], ["Ga", 0.3333, 0.5, 0.1684], ["Ga", 0.5, 0.8333, 0.1684], ["Ga", 0.5, 0.3333, 0.1684], ["Ga", 0.6667, 0.6667, 0.1684], ["Ga", 0.8333, 1.0, 0.1684], ["Ga", 0.6667, 0.1667, 0.1684], ["Ga", 0.8333, 0.5, 0.1684], ["Ga", 0.0, 0.8333, 0.1684], ["Ga", 1.0, 0.3333, 0.1684], ["N", 0.0, 0.5, 0.1822], ["N", 0.1667, 0.8333, 0.1822], ["N", 0.0, 0.0, 0.1822], ["N", 0.1667, 0.3333, 0.1822], ["N", 0.3333, 0.6667, 0.1822], ["N", 0.3333, 0.1667, 0.1822], ["N", 0.5, 0.5, 0.1822], ["N", 0.6667, 0.8333, 0.1822], ["N", 0.5, 0.0, 0.1822], ["N", 0.6667, 0.3333, 0.1822], ["N", 0.8333, 0.6667, 0.1822], ["N", 0.8333, 0.1667, 0.1822], ["Ga", 0.0, 0.5, 0.2245], ["Ga", 0.1667, 0.8333, 0.2245], ["Ga", 0.0, 0.0, 0.2245], ["Ga", 0.1667, 0.3333, 0.2245], ["Ga", 0.3333, 0.6667, 0.2245], ["Ga", 0.3333, 0.1667, 0.2245], ["Ga", 0.5, 0.5, 0.2245], ["Ga", 0.6667, 0.8333, 0.2245], ["Ga", 0.5, 0.0, 0.2245], ["Ga", 0.6667, 0.3333, 0.2245], ["Ga", 0.8333, 0.6667, 0.2245], ["Ga", 0.8333, 0.1667, 0.2245], ["N", 0.1667, 0.6667, 0.2383], ["N", 0.3333, 1.0, 0.2383], ["N", 0.1667, 0.1667, 0.2383], ["N", 0.3333, 0.5, 0.2383], ["N", 0.5, 0.8333, 0.2383], ["N", 0.5, 0.3333, 0.2383], ["N", 0.6667, 0.6667, 0.2383], ["N", 0.8333, 1.0, 0.2383], ["N", 0.6667, 0.1667, 0.2383], ["N", 0.8333, 0.5, 0.2383], ["N", 0.0, 0.8333, 0.2383], ["N", 1.0, 0.3333, 0.2383], ["H", 0.3333, 1.0, 0.2604], ["H", 0.1667, 0.1667, 0.2604], ["H", 0.3333, 0.5, 0.2604], ["H", 0.5, 0.8333, 0.2604], ["H", 0.6667, 0.6667, 0.2604], ["H", 0.6667, 0.1667, 0.2604], ["H", 0.8333, 0.5, 0.2604], ["H", 0.0, 0.8333, 0.2604], ["H", 1.0, 0.3333, 0.2604], ["O", 0.7162, 0.8303, 0.7921], ["Ti", 0.8243, 0.5392, 0.8491], ["O", 0.5094, 0.8133, 0.7267], ["Ti", 0.2063, 0.1485, 0.8899], ["O", 0.9611, 0.5276, 0.8665], ["O", 0.2088, 0.3343, 0.6446], ["O", 0.4829, 0.196, 0.6914], ["O", 0.9709, 0.8831, 0.7621], ["O", 0.8596, 0.5885, 0.748], ["O", 0.867, 0.5551, 0.8119], ["O", 0.4541, 0.3296, 0.7432], ["O", 0.6633, 0.5084, 0.919], ["O", 0.0184, 0.3299, 0.851], ["O", 0.3026, 0.6688, 0.9608], ["Ti", 0.7695, 0.4749, 0.7788], ["O", 0.1411, 0.3024, 0.9623], ["O", 0.3676, 0.0379, 0.7412], ["Ti", 0.012, 0.4664, 0.6855], ["N", 0.686, 0.8261, 0.6527], ["Ti", 0.6692, 0.0255, 0.8813], ["O", 0.7869, 0.7941, 0.9144], ["O", 0.6994, 0.7359, 0.7375], ["O", 0.9127, 0.9703, 0.8398], ["O", 0.8293, 0.7027, 0.8611], ["O", 0.1223, 0.2434, 0.9073], ["Ti", 0.3481, 0.1755, 0.7233], ["Ti", 0.8486, 0.1808, 0.7166], ["O", 0.6849, 0.5163, 0.6903], ["N", 0.1417, 0.506, 0.91], ["Ti", 0.3592, 0.0317, 0.6667], ["O", 0.722, 0.9936, 0.696], ["O", 0.0098, 0.4712, 0.6472], ["Ti", 0.0016, 0.7613, 0.6709], ["O", 0.3825, 0.1695, 0.9608], ["O", 0.3574, 0.1775, 0.8581], ["O", 0.6214, 0.4938, 0.7827], ["Ti", 0.6459, 0.6348, 0.6682], ["O", 0.6091, 0.788, 0.9617], ["O", 0.2245, 0.0578, 0.7971], ["Ti", 0.7396, 0.2122, 0.9294], ["O", 0.3127, 0.8173, 0.9203], ["O", 0.509, 0.5091, 0.6446], ["O", 0.4698, 0.9674, 0.9617], ["O", 0.5579, 0.0764, 0.8612], ["O", 0.3227, 0.472, 0.8703], ["O", 0.6657, 0.3413, 0.6446], ["Ti", 0.3241, 0.9824, 0.94], ["Ti", 0.7398, 0.9194, 0.8247], ["Ti", 0.9819, 0.3943, 0.885], ["O", 0.6635, 0.1412, 0.7317], ["O", 0.1703, 0.8536, 0.6486], ["Ti", 0.6624, 0.3445, 0.6819], ["O", 0.2113, 0.0428, 0.6919], ["O", 0.6873, 0.877, 0.8659], ["O", 0.1745, 0.1547, 0.7408], ["O", 0.5097, 0.4823, 0.9609], ["O", 0.9947, 0.0067, 0.9574], ["O", 0.0034, 0.3562, 0.724], ["Ti", 0.852, 0.0195, 0.6653], ["O", 0.2699, 0.4175, 0.7505], ["Ti", 0.4382, 0.4445, 0.7718], ["N", 0.7947, 0.1008, 0.8162], ["Ti", 0.468, 0.8013, 0.9374], ["Ti", 0.6408, 0.6525, 0.9369], ["O", 0.3107, 0.1459, 0.6443], ["Ti", 0.2643, 0.1938, 0.8236], ["O", 0.4753, 0.0175, 0.6424], ["O", 0.5971, 0.9685, 0.9166], ["N", 0.8271, 0.1831, 0.8951], ["O", 0.2929, 0.3161, 0.6945], ["O", 0.9998, 0.5467, 0.9619], ["O", 0.0211, 0.6331, 0.6916], ["Ti", 0.3004, 0.4582, 0.9047], ["Ti", 0.5934, 0.7818, 0.761], ["N", 0.6899, 0.3503, 0.9592], ["Ti", 0.0942, 0.0591, 0.773], ["Ti", 0.5086, 0.3313, 0.9372], ["Ti", 0.7343, 0.1282, 0.7771], ["O", 0.8659, 0.1229, 0.7534], ["O", 0.0888, 0.1875, 0.7999], ["Ti", 0.9866, 0.177, 0.8321], ["O", 0.1381, 0.1706, 0.8539], ["N", 0.846, 0.1782, 0.9566], ["Ti", 0.0077, 0.1739, 0.9411], ["O", 0.8172, 0.3242, 0.6915], ["O", 0.4648, 0.6244, 0.7753], ["O", 0.0079, 0.0158, 0.6457], ["O", 0.3756, 0.3191, 0.9104], ["O", 0.3697, 0.3546, 0.8063], ["N", 0.0016, 0.1545, 0.6929], ["O", 0.0212, 0.9684, 0.8962], ["Ti", 0.4964, 0.9854, 0.7341], ["O", 0.567, 0.9543, 0.7715], ["O", 0.1981, 0.4878, 0.6923], ["Ti", 0.1597, 0.159, 0.6715], ["Ti", 0.3317, 0.4986, 0.6667], ["Ti", 0.8219, 0.5124, 0.9404], ["Ti", 0.1478, 0.643, 0.9331], ["Ti", 0.1651, 0.3336, 0.7212], ["O", 0.3444, 0.6416, 0.6459], ["Ti", 0.5463, 0.8395, 0.6874], ["O", 0.9222, 0.8157, 0.6982], ["O", 0.2688, 0.0395, 0.9093], ["O", 0.5042, 0.6392, 0.6892], ["Ti", 0.8564, 0.8607, 0.8756], ["O", 0.5567, 0.2108, 0.9128], ["O", 0.7389, 0.2932, 0.78], ["Ti", 0.8663, 0.7485, 0.7361], ["O", 0.0061, 0.7022, 0.9201], ["O", 0.8487, 0.6794, 0.6463], ["N", 0.8215, 0.6878, 0.9595], ["O", 0.4735, 0.6485, 0.9186], ["Ti", 0.9627, 0.8293, 0.9345], ["O", 0.6614, 0.3751, 0.8573], ["O", 0.8522, 0.4001, 0.9147], ["Ti", 0.5286, 0.2143, 0.8727], ["O", 0.8268, 0.1349, 0.6437], ["O", 0.4355, 0.9249, 0.6931], ["O", 0.1613, 0.8767, 0.9608]]}, "definitions": "The barrier for holes is the channel's valence edge less the insulator's, and that for electrons is the insulator's conduction edge less the channel's. By our own rule, the glass's valence edge passes over one filled level for every 20 anions, which in oxides usually puts it 0.2 to 0.7 eV under the highest, and with nitrogen can put it further. Its conduction edge passes over up to as many empty levels that are spread over fewer than ten atoms.", "run_times": ["r²SCAN and HSE06 on the channel's crystal (4 atoms): 11 s on 16 vCPUs (Intel Xeon).", "melt, quench and vibrations of the glass with PET-MAD, 6 runs (105 atoms): 2,280 to 2,873 s each on 4 vCPUs (AMD EPYC).", "r²SCAN relaxation of the glass in the DFT code, 6 runs (105 atoms): 161 to 489 s each on 16 vCPUs (AMD EPYC).", "levels of the glass in the DFT code, once with HSE06 and twice with dielectric-dependent PBE0, 6 runs (105 atoms): 326 to 529 s each on 16 vCPUs (AMD EPYC, Intel Xeon).", "melt and quench of the insulator on the channel with PET-MAD, 10 runs (287 atoms): 618 to 3,534 s each on 16 vCPUs (AMD EPYC, Intel Xeon).", "r²SCAN relaxation of the stack in the DFT code, 10 runs (377 atoms): 411 to 953 s each on 16 vCPUs (AMD EPYC, Intel Xeon)."]}